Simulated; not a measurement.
{"formula": "CaAu2Ge2", "space_group": "I4/mmm", "property": "Seebeck coefficient against doping and temperature", "of": {"carriers": "electrons"}, "method": {"name": "Boltzmann equation at a constant relaxation time, on HSE06's bands with spin–orbit coupling, as our own script fitted them to its levels and r²SCAN's", "program": "The DFT code and BoltzTraP2 26.3.1", "known_error": "In our tests on five undoped semimetals at 300 K, it had the wrong sign in two, and missed the measured coefficients by 8 to 79 μV/K, while it gave another, Fe₂VAl, a false gap of about 1 eV. In later tests with the DFT code on ScAs and WSi₂, whose bands overlap by over 1 eV, it had the right signs, and missed their small coefficients by up to 7 μV/K. Our only test on a doped crystal whose bands overlap by over 0.1 eV in r²SCAN was Cu₃SbSe₄, which is really a semiconductor, and there it missed measured coefficients by up to 370 μV/K."}, "notes": ["Each mass is that of one parabolic band with as many electrons and the same conductivity or Seebeck coefficient. Those are of the electrons alone, and count the undoped crystal's own among them.", "The values without an axis are for grains of all orientations side by side.", "While one sign of carrier conducts, the coefficient depends on how the relaxation time changes with energy, and not on its length. The second set of values has scattering in proportion to the density of states, which in doped crystals missed measurements by more, nearly always falling short, and sometimes had the wrong sign. Among undoped semimetals it had the measured sign in CoSi, NbP, NbAs, TaAs and ScAs, but on r²SCAN's bands not in Fe₂VAl.", "Doping only moves the Fermi level in the static crystal's bands, which is crude at 10²¹ per cm³. Phonon drag and polarons are left out, and whether the crystal can be so doped or so heated isn't calculated."], "caution": "Some of these results are doubtful; see the notes after them.", "structure": {"cell": {"a": 4.456, "c": 10.295}, "sites": [["Ca", "2a", 0, 0, 0], ["Au", "4d", 0, 0.5, 0.25], ["Ge", "4e", 0, 0, 0.3818]], "relaxed_in": "r²SCAN", "starting_structure": "a measured one from the Crystallography Open Database"}, "values": {"seebeck_coefficient_microvolt_per_K": null}, "ground_state": {"method": "r²SCAN", "program": "dft", "energy_above_hull_meV_per_atom": 40, "magnetic_order": "none"}, "notes_on_the_results": {"notes": ["Those differ slightly, which adds to the error of any difference between the runs, and can by itself fail a check.", "The fit to HSE06's levels misses by more than our check allows. The interpolation misses further points by about 23 meV, which is more than our check allows. So the figures are only a guide, and aren't counted as this crystal's values.", "The bands are r²SCAN's, corrected by a fit to HSE06's own levels at 69 k-points. Near the edges the fit misses a point that is left out of it by about 31 meV, on average.", "The bands have an overlap of 3.60 eV, against an overlap of 3.17 eV in r²SCAN with spin–orbit coupling. A narrow gap or an overlap can change much with the method, and these results with it.", "Within 0.3 eV of their bottom, the conduction bands have minima at the zone-boundary point k = (0.5, 0.5, 0.5) (2 valleys). Here k is in the reciprocal axes of the conventional cell. Valleys with a barrier of under 15 meV between them count as one.", "BoltzTraP2 interpolated the bands from 803 k-points that symmetry leaves distinct, and misses further points in and around the overlap by about 23 meV.", "If the real crystal has a gap, even HSE06 may leave it too narrow or closed, since the structure was relaxed without one, which can move the bonds that set it.", "The undoped crystal's own electrons and holes change the coefficient by 10 μV/K or more up to 10²¹ per cm³ at 300 K, up to 10²¹ at 600 K and up to 10²¹ at 900 K, and the second set's often at heavier doping and lower temperature too. Those values, of which some even have their sign reversed, hang on the overlap, and on giving electrons and holes the same relaxation time.", "The undoped values hang on the overlap, and the coefficient above all on the assumption that electrons and holes have the same relaxation time.", "The highest power factor is sought among the dopings of 10¹⁷ to 10²¹ per cm³ that give the coefficient the carriers' own sign, and leave the Fermi level within 0.5 eV of the overlap. At 600 K it is still rising at one of those limits. At 900 K there is no such doping. At 300 and 600 K its coefficient is under 100 μV/K in size, so the carriers' own conduction of heat would leave a poor thermoelectric."]}, "run_times": {"this_property": ["r²SCAN+SOC single point with band energies, 8 runs (5 atoms, 512 k-points): from 11 s (bands at 12 k-points) to 21 s (bands at 131 k-points) on 16 vCPUs (AMD EPYC), summing to 2.2 min.", "r²SCAN+SOC single point with band energies (5 atoms, 512 k-points, bands at 4 k-points): 22 s on 4 vCPUs (AMD EPYC).", "Gaussian-process model of a hybrid's correction to the bands, 5 runs: 1 s each on 4 vCPUs, summing to 5 s.", "HSE06+SOC single point with band energies (5 atoms, 75 k-points, bands at 18 k-points, light settings): 4.8 min on 16 vCPUs (AMD EPYC).", "r²SCAN+SOC single point with band energies, 2 runs (5 atoms, 512 k-points): 11 s (bands at 54 k-points) and 12 s (bands at 52 k-points) on 16 vCPUs (AMD EPYC).", "HSE06+SOC single point with band energies, 3 runs (5 atoms, 75 k-points, bands at 13 k-points, light settings): 39 to 44 s each on 16 vCPUs (AMD EPYC), summing to 2.1 min.", "BoltzTraP2, band interpolation and Boltzmann transport (5 atoms, 9 bands, 803 irreducible k-points): 32 s on 4 vCPUs (Intel Xeon).", "BoltzTraP2, band interpolation and search for valleys (5 atoms, 9 bands, 803 irreducible k-points): 27 s on 4 vCPUs (Intel Xeon).", "Together these used 2.6 vCPU-hours."]}}